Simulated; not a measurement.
{"formula": "LaO(OH)", "space_group": "P2_1/m", "property": "band gap", "method": {"name": "HSE06, without phonons or spin–orbit coupling, but for the values that name the coupling", "program": "dft", "known_error": "In our tests on crystals other than halides to which it gave 4 to 6 eV, HSE06 missed 14 measured band gaps by 0.4 eV on average, nearly always too narrow, and 28 edges of absorption by as much, either way."}, "notes": ["Coordinates of k are in the reciprocal axes of the conventional cell."], "values": {"band_gap_eV": 5.43, "gap_type": "indirect", "valence_top_at": "zone-boundary point k = (0, 0, 0.5)", "conduction_bottom_at": "Γ", "least_direct_gap_eV": 5.62, "least_direct_gap_at": "Γ", "band_gap_with_spin_orbit_eV": 5.43}, "structure": {"cell": {"a": 4.449, "b": 3.943, "c": 6.426, "beta": 107.35}, "sites": [["La", "2e", 0.1697, 0.25, 0.3072], ["O", "2e", 0.7403, 0.25, 0.4623], ["O", "2e", 0.7422, 0.25, 0.9399], ["H", "2e", 0.5218, 0.25, 0.9297]], "relaxed_in": "r²SCAN", "starting_structure": "a calculated one from the Materials Project"}, "ground_state": {"method": "r²SCAN", "program": "dft", "energy_above_hull_meV_per_atom": 0, "band_gap_eV": 4.4, "magnetic_order": "none"}, "notes_on_the_results": {"notes": ["Spin–orbit coupling doesn't change the gap in r²SCAN on this structure, and so is taken not to change HSE06's."]}, "run_times": {"this_property": ["HSE06 single point with band energies (8 atoms, 48 k-points, bands at 4 k-points): 15 s on 16 vCPUs (Intel Xeon Platinum 8175M).", "r²SCAN+SOC single point with band energies (8 atoms, 80 k-points, with a search for the band edges over many further k-points): 9 s on 16 vCPUs (AMD EPYC).", "Together these used 6.4 vCPU-minutes.", "Of these, the runs added for a study of the band edges with spin–orbit coupling (methods run: r²SCAN+SOC) used 2.4 vCPU-minutes.", "A calculation may also rest on runs that weren't added for it."]}}